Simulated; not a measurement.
{"formula": "KNa2LaBr6", "space_group": "R3", "property": "refractive index and optical absorption", "method": {"name": "r²SCAN+rVV10 by independent particles, moved to HSE06's gap, without excitons, local fields, phonons or spin–orbit coupling", "program": "dft", "known_error": "In our tests on 54 crystals with direct gaps over 1.2 eV, it missed the refractive index measured below the gap by 3% on average, while Abbe numbers were about a quarter too high, and absorption near the edge was often only half the measured."}, "notes": ["r²SCAN+rVV10 misplaces the f levels of La, so the transitions from or to them are unreliable.", "The onsets rest on HSE06's gap, which is too narrow in such halides, and leave out excitons, which lower a real edge and so take back part of that error. In our tests on five, that gap lay from 1.5 eV under the measured edge of absorption to 0.3 above it.", "Coordinates of k are in the reciprocal axes of the conventional cell.", "The remaining notes are on the crystal's structure and ground state.", "The gap of a halide in r²SCAN+rVV10 is typically 25 to 35% too narrow, by our tests."], "caution": "Some of these results are doubtful; see the notes after them.", "values": {"refractive_index_at_long_wavelengths": 1.69, "electronic_permittivity": 2.85, "refractive_index_at_589_nm": 1.72, "refractive_index_at_589_nm_by_polarisation": {"across c": 1.72, "along c": 1.71}, "birefringence_at_long_wavelengths": 0.004, "birefringence_at_589_nm": 0.004, "abbe_number": 37, "onset_of_direct_absorption_at_1_per_μm_eV": 5.86, "onset_above_band_gap_eV": 0.05, "onset_of_direct_absorption_at_10_per_μm_eV": 5.92, "direct_absorption_at_589_nm_per_μm": 0, "efficiency_of_an_ideal_solar_cell_0.5_μm_thick_by_direct_absorption_percent": 0.0}, "structure": {"cell": {"a": 7.557, "c": 20.324}, "sites": [["K", "3a", 0, 0, 0], ["Na", "3a", 0, 0, 0.2009], ["Na", "3a", 0, 0, 0.7108], ["La", "3a", 0, 0, 0.5153], ["Br", "9b", -0.0037, 0.3165, 0.1134], ["Br", "9b", 0.0674, 0.7177, 0.2776]], "relaxed_in": "r²SCAN+rVV10", "starting_structure": "a calculated one from the Alexandria database"}, "ground_state": {"method": "r²SCAN+rVV10", "program": "dft", "energy_above_hull_meV_per_atom": 58, "magnetic_order": "none"}, "notes_on_the_results": {"notes": ["Every transition is moved up by 1.36 eV, which makes the least direct gap 5.83 eV, as in HSE06. The band gap in HSE06 is 5.81 eV, and without phonons nothing is absorbed between the two.", "The transition across r²SCAN+rVV10's least direct gap, at the zone-boundary point k = (0, 0.5, 1), is forbidden or nearly so: its Kane energy 2|p|²/m is under 0.01 eV. The first transition at that point whose mean Kane energy is 1 eV or more lies 1.06 eV higher. But absorption is strong just above that gap, so the transition across the least direct gap doesn't describe the edge.", "Up to 13 eV, the mean ε₂, smoothed by 0.1 eV, has peaks of 1.0 at 6.1 eV, 3.5 at 7.0 eV, 4.3 at 8.7 eV and 3.1 at 12.1 eV.", "Spin–orbit coupling, which is left out, narrows the least direct gap by 0.14 eV, and may move the onsets by as much."]}, "run_times": {"this_property": ["HSE06 single point with band energies (10 atoms, 16 k-points, bands at 3 k-points): 20 s on 16 vCPUs (Intel Xeon).", "r²SCAN+rVV10 single point with independent-particle optics (10 atoms, 4×4×4 k-mesh, 110 bands, k·p interpolation between the k-points): 59 s on 4 vCPUs (Intel Xeon).", "r²SCAN+rVV10 single point with independent-particle optics (10 atoms, 4×4×4 k-mesh, 1 k-point for the optics, 40 empty bands): 64 s on 4 vCPUs (Intel Xeon).", "Together these used 14 vCPU-minutes."]}}